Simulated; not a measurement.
{"formula": "C10H14MnN4O8", "space_group": "P-1", "property": "magnetocrystalline anisotropy and orbital moments", "method": {"name": "r²SCAN with spin–orbit coupling, in the projected form, by second variation", "program": "dft", "known_error": "On insulators with first-row d³ or high-spin d⁵ ions in our tests, it missed the measured anisotropy by up to 0.35 meV per magnetic atom. On eight of those in the DFT code, second variation missed by up to 0.13 meV, which was half of that crystal's measured value, and gave the wrong sign for one with a tiny anisotropy. r²SCAN has no unique form for spins that can tilt. On 60 random magnets with small cells, in the DFT code but with older PAW data and coarser k-meshes, the spin–orbit part in its multicollinear form, which we trust less, differed from the projected form's by a median of 21%, and had the other sign for 6. In the projected form, second variation came within 10% of self-consistent runs for 56 of the 58 of those that had both."}, "notes": ["These values belong to the calculated collinear order, which may well not be the real one, and another order would have others.", "The anisotropy is for 0 K, and includes the dipolar energy.", "The remaining notes are on the crystal's structure and ground state.", "Without a U, the gap in r²SCAN+rVV10 of a compound with moments on an open d shell can be several times too narrow.", "r²SCAN+rVV10 can choose the wrong magnetic order, or give one to a crystal that really has none."], "caution": "Some of these results are doubtful; see the notes after them.", "structure": {"cell": {"a": 5.195, "b": 7.111, "c": 9.653, "alpha": 81.31, "beta": 91.03, "gamma": 73.63}, "sites": [["Mn", "1a", 0, 0, 0], ["C", "2i", 0.1079, 0.1717, 0.7178], ["C", "2i", 0.1625, 0.6894, 0.2584], ["C", "2i", 0.2906, 0.5173, 0.3516], ["C", "2i", 0.3604, 0.5271, 0.8061], ["C", "2i", 0.4634, 0.5953, 0.6825], ["O", "2i", 0.1812, 0.205, 0.0877], ["O", "2i", 0.2108, 0.2119, 0.6047], ["O", "2i", 0.2123, 0.0287, 0.8145], ["O", "2i", 0.2663, 0.0343, 0.3627], ["N", "2i", 0.2714, 0.7445, 0.1408], ["N", "2i", 0.4909, 0.3608, 0.8915], ["H", "2i", 0.1683, 0.6071, 0.8405], ["H", "2i", 0.1982, 0.4738, 0.446], ["H", "2i", 0.2312, 0.1, 0.4446], ["H", "2i", 0.2505, 0.1517, 0.1856], ["H", "2i", 0.319, 0.249, 0.034], ["H", "2i", 0.3513, 0.7327, 0.6167], ["H", "2i", 0.4534, 0.9499, 0.3769]], "relaxed_in": "r²SCAN+rVV10", "starting_structure": "a measured one from the Crystallography Open Database"}, "values": {"anisotropy_constant_MJ_per_m3": 0.0085, "anisotropy_energy_meV_per_magnetic_atom": 0.018, "easy_axis": "[1 0.20 −0.18]", "hard_axis": "[−0.51 1 0.23]", "direction_is_clear_of_the_known_error": false, "spin_magnetisation_T": 0.17}, "ground_state": {"method": "r²SCAN+rVV10", "program": "dft", "energy_above_hull_meV_per_atom": 215, "magnetic_order": "ferromagnetic", "kind_of_order_is_decided_in_this_method": false}, "notes_on_the_results": {"notes": ["Spin–orbit coupling is added to the collinear state by second variation. In r²SCAN the spin moments within atomic spheres are Mn 4.18 μB. Without spin–orbit coupling, and on a rough k-mesh, the gap is about 0.9 eV.", "The easiest direction comes out as [1 0.20 −0.18]. Spins along [0.93 −0.60 1] cost 0.0179 meV per magnetic atom more, and along [−0.51 1 0.23], the hardest, 0.0413. The barrier between the first two is K = 0.0085 MJ/m³. K is less than semilocal functionals usually miss by in an insulator, so which direction is easier isn't settled.", "In meV per magnetic atom, the energy along [0.93 −0.60 1] less that along [1 0.20 −0.18] is made of −0.0012 from spin–orbit coupling in second variation and +0.0191 from the dipolar fields between the atoms (without a sample's shape). Half the change in each element's spin–orbit energy is Mn +0.0076, C −0.0007, O −0.0005, N −0.0077, H +0.0000. That splits what two elements cause together equally between them, and would add up to the first part if second order were exact.", "Orbital moments projected on orthogonalised (Löwdin) atomic orbitals are all under 0.002 μB.", "The anisotropy field 2|K|/M would be 0.124 T and the hardness 0.60, but no field, magnetic hardness or energy product is given as a value, since K's sign isn't settled.", "The elements' parts nearly cancel, so second variation may be far off a self-consistent result.", "The dipolar part is summed over the spin density of the run without spin–orbit coupling. It leaves out each atom's field on itself, taking an atom to be all the points that lie nearest to it. With touching spheres as the atoms, it would be +0.0241 meV per magnetic atom, in place of +0.0191.", "In its projected form, r²SCAN sees the spin density only along the direction that is being tested, so a tilt of the spins away from that direction has no exchange field.", "The finest k-mesh has 384 points, with a smearing of 0.05 eV. The directions are compared by their free energies at that smearing. The PAW data and the cutoff, of 594 eV, are the defaults of the DFT code.", "The remaining notes are on the crystal's structure and ground state.", "Its volume ends 5% smaller than in the measured structure from which it began. The calculation leaves out thermal and zero-point expansion.", "The magnetic order is undecided, since the lowest states are too close to rank with confidence.", "The gap depends on the order: in r²SCAN+rVV10 and on the same k-points, another state, with opposed spins and no net moment, has a gap that is 0.07 eV wider."]}, "run_times": {"this_property": ["r²SCAN single point (37 atoms, 48 k-points, spin-polarised): 48 s on 4 vCPUs (Intel Xeon).", "NumPy and SciPy, dipolar sum over the spin density: 40 s on 4 vCPUs (Intel Xeon).", "r²SCAN single point with force-theorem magnetic anisotropy, continued from the converged state, 2 runs (37 atoms, 48 k-points, spin-polarised): 2.4 min and 7.7 min (384-point k-mesh for the non-self-consistent bands) on 4 vCPUs (Intel Xeon).", "Together these used 47 vCPU-minutes."]}}